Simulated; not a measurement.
{"title": "The resistivity that dilute Ge adds to PtSi", "method": "Plane-wave PAW DFT in our DFT code, at 570 eV with a Fermi–Dirac smearing of 0.1 eV. In a small cell of 64 sites, PBEsol relaxed each defect from one or more shaken starts with no symmetry, and the lowest end was searched for lower electronic and magnetic states in each functional but LAK, which is run without spin, and only where PBEsol finds no moment. A moment that gains under 0.01 eV is dropped. That form, and up to two within 0.2 eV of it, were then relaxed with their symmetry held in a large cell of 192 sites at the crystal's own lattice, which chose between them. The resistivity is that of a lone defect in the infinite metal, to all orders in the large cell's self-consistent potential (on 3×3×3 k-points), and is averaged over its equivalent sites and orientations. One at.% is one defect for each 100 of the crystal's atoms. r²SCAN, RPBE and LAK take the same structure, scaled to their own volume of the crystal. It's the cold, dilute limit, with no phonons, clusters or Kondo effect, and with no spin–orbit coupling unless that is named.", "our tests": "In our r²SCAN tests on about ten symmetric defects in six good metals, a denser mesh or a smearing of 0.04 eV changed the resistivity by at most 2%, and a cell of half the size by at most 4% (or 5% for one very weak scatterer). On 28 impurities' places, about twice as many fresh starts of the same kinds found nothing lower by more than about 0.01 eV, but other kinds of start often did. The functionals' spread is no bound on the error. Where H, B, C, N, O, F, P, S, Cl or Ar stands for a host atom, it was also searched from farther off that site. That found a lower form or pair at about one site in five, as their records say. Other guests had that search only in a few roomy hosts. About 600 of the searched sites also had a wider search in VASP, which led to a still lower form or pair at about 4% of them, so some of the rest probably have one too.", "lab check": "This method passed its lab check on elemental metals. The main method differed from the measured residual resistivities of 67 solutes and vacancies, in 12 elemental metals, by 30% on average, where our limit for passing is 35%. The 6 vacancies were off by a factor of 1.6 on average (5 too high), and the 12 solutes in cobalt by a factor of 1.6 on average (11 too low). The worst was a magnetic solute, too low by a factor of 4.9 in r²SCAN, but within a quarter in three other functionals. The main method differed from 6 less certain values, among them Ru's only two, by a factor of 2.3 on average. We found no measurement for Rh, Ir or a compound.", "host": {"formula": "PtSi", "structure": "MnP type", "space group": "Pnma (62)", "a, b and c in PBEsol, Å": [5.58, 3.608, 5.919], "note": "In r²SCAN this crystal distorted by about 0.1 Å throughout its point defects' cells, so PBEsol relaxes it, and the other functionals only take that structure. In our separate runs the perfect crystal also has imaginary harmonic phonons in r²SCAN and RPBE, and very slight ones in PBEsol, though they hadn't converged with their meshes."}, "defects": [{"defect": "Ge on the Si site", "the added resistivity in the dilute limit, in µΩ·cm per at.%, as a mean over directions": {"PBEsol": 1.41, "r²SCAN": 1.35, "RPBE": 1.41, "LAK": 1.2}, "the methods' range, as % of their mean": 16, "that resistivity along each axis, in PBEsol": {"a": 1.48, "b": 1.26, "c": 1.49}, "that resistivity from the small cell, in PBEsol": {"relaxed": 1.27, "with the host's atoms left on their sites": 0.208, "relaxed, with spin–orbit coupling": 1.45}, "the relaxed defect, in PBEsol": {"nearest atoms' distances from it, Å (and those of their sites in the perfect crystal)": ["1 Pt at 2.49 (2.44)", "2 Pt at 2.51 (2.43)", "1 Pt at 2.60 (2.55)", "2 Pt at 2.67 (2.63)", "2 Si at 2.88 (2.87)"], "largest move of a host atom, Å": 0.09, "swelling of the crystal at a fixed number of sites, Å³, from the stress": 2.6, "Bader charge, e": 0.6, "host atoms' median Bader charges, e": {"Si": 1.12, "Pt": -1.12}}, "search": {"starts": 1}}, {"defect": "Ge on the Pt site", "the added resistivity in the dilute limit, in µΩ·cm per at.%, as a mean over directions": {"PBEsol": 50.5, "r²SCAN": 49.6, "RPBE": 51.5, "LAK": 49.4}, "the methods' range, as % of their mean": 4, "that resistivity along each axis, in PBEsol": {"a": 49.4, "b": 45.1, "c": 56.9}, "that resistivity from the small cell, in PBEsol": {"relaxed": 51.6, "with the host's atoms left on their sites": 50.0, "relaxed, with spin–orbit coupling": 54.7}, "the relaxed defect, in PBEsol": {"nearest atoms' distances from it, Å (and those of their sites in the perfect crystal)": ["2 Si at 2.43 (2.37)", "1 Si at 2.51 (2.49)", "1 Si at 2.58 (2.42)", "1 Pt at 2.76 (2.86)", "2 Si at 2.77 (2.68)", "1 Pt at 2.84 (2.83)"], "largest move of a host atom, Å": 0.16, "distance from the site's middle, Å": 0.13, "swelling of the crystal at a fixed number of sites, Å³, from the stress": 5.9, "Bader charge, e": 0.06, "host atoms' median Bader charges, e": {"Si": 1.12, "Pt": -1.12}}, "search": {"starts": 1}}], "where it sits": {"about": "Each place's energy over the lowest one's, in eV, with any host atom that it replaces returned to the crystal. Vibrations are left out, and this doesn't say how much dissolves. The energies depend on the host's chemical potentials, and are given at the two outer bounds, where one of its own point defects costs nothing. A compound that forms a second phase first can stop an eV or more short of either. A functional is left out if those defects lack it, or if in it they would form by themselves. A place that is lowest at both bounds is lowest at any composition, and otherwise these don't settle it.", "at the bound that is rich in Pt": {"on the Si site": {"PBEsol": 0.0, "r²SCAN": 0.0, "RPBE": 0.0}, "on the Pt site": {"PBEsol": 2.93, "r²SCAN": 2.56, "RPBE": 2.29}}, "at the bound that is rich in Si": {"on the Si site": {"PBEsol": 0.0, "r²SCAN": 0.0, "RPBE": 0.0}, "on the Pt site": {"PBEsol": 1.01, "r²SCAN": 1.45, "RPBE": 1.14}}, "halfway between those": {"on the Si site": {"PBEsol": 0.0, "r²SCAN": 0.0, "RPBE": 0.0}, "on the Pt site": {"PBEsol": 1.97, "r²SCAN": 2.0, "RPBE": 1.72}}}, "series": ["The resistivity of Ge in place of an atom in conductors for wiring", "The resistivity of foreign atoms on the Si site of PtSi", "The resistivity of foreign atoms on the Pt site of PtSi"], "structures, in PBEsol": {"crystal": {"primitive vectors, Å": [[0.0, -3.6078, 0.0], [-5.5804, 0.0, 0.0], [0.0, 0.0, -5.9187]], "atoms, Å": ["Si -1.7996 -2.7058 -2.4607", "Si -3.7808 -0.9019 -3.4579", "Si -4.5898 -2.7058 -0.4986", "Si -0.9906 -0.9019 -5.42", "Pt -2.8051 -2.7058 -4.7822", "Pt -2.7753 -0.9019 -1.1365", "Pt -0.0149 -2.7058 -4.0958", "Pt -5.5654 -0.9019 -1.8229"], "supercell, in primitive vectors": [[-3, 2, 0], [-3, -2, 0], [3, 0, 2]]}, "Ge on the Si site": {"place in the crystal, Å": [-1.8, -2.706, -2.461], "nearest atoms, from there": ["Ge -0.001 0 0.027", "Pt 1.82 0 -1.674", "Pt -1.012 -1.872 1.361", "Pt -1.012 1.872 1.361", "Pt -1.029 0 -2.356", "Pt 1.836 1.835 0.645", "Pt 1.836 -1.835 0.645", "Si -1.995 -1.808 -1.001", "Si -1.995 1.808 -1.001", "Si 2.789 0 1.953", "Si -2.796 0 1.965", "Si 0.803 1.807 2.952", "Si 0.803 -1.807 2.952", "Si 0.802 -1.799 -2.96", "Si 0.802 1.799 -2.96", "Si 0 -3.615 0.002", "Si 0 3.615 0.002", "Pt -1.017 0 3.596", "Pt -3.806 0 -1.64", "Si 3.608 1.804 -1", "Si 3.608 -1.804 -1", "Pt -3.779 -1.798 0.636", "Pt -3.779 1.798 0.636", "Pt 1.784 -3.609 -1.636", "Pt 1.784 3.609 -1.636", "Pt -1.005 -3.608 -2.32", "Pt -1.005 3.608 -2.32"]}, "Ge on the Pt site": {"place in the crystal, Å": [-2.805, -2.706, -4.782], "nearest atoms, from there": ["Ge -0.019 0 0.126", "Si -1.782 0 -1.657", "Si -0.973 -1.851 1.378", "Si -0.973 1.851 1.378", "Si 1.056 0 2.474", "Si 1.848 -1.893 -0.668", "Si 1.848 1.893 -0.668", "Pt 2.695 0 0.64", "Pt -2.817 0 0.64", "Pt 0.021 1.86 -2.325", "Pt 0.021 -1.86 -2.325", "Pt 0.021 -3.605 -0.002", "Pt 0.021 3.605 -0.002", "Si 0.983 0 -3.59", "Si 3.779 0 -1.632", "Pt 0.024 -1.84 3.698", "Pt 0.024 1.84 3.698", "Si -3.767 1.813 -0.641", "Si -3.767 -1.813 -0.641", "Si -1.782 3.609 -1.627", "Si -1.782 -3.609 -1.627", "Si 1.012 -3.615 2.322", "Si 1.012 3.615 2.322", "Pt -2.769 -1.792 2.967", "Pt -2.769 1.792 2.967", "Pt -2.768 1.813 -2.962", "Pt -2.768 -1.813 -2.962"]}}, "run_times": ["PBEsol relaxation of the perfect crystal in our DFT code (8 atoms): 22 s on 8 vCPUs (AMD EPYC).", "PBEsol relaxations from several starts, without symmetry, in our DFT code, 2 runs (64 atoms): 301 to 446 s each on 16 vCPUs (AMD EPYC 9755, Intel Xeon).", "PBEsol search for lower electronic states in our DFT code, 2 runs (64 atoms): 305 to 316 s each on 16 vCPUs (Intel Xeon 6975P-C).", "r²SCAN stresses of the perfect crystal, for its volume, in our DFT code (8 atoms): 45 s on 8 vCPUs (AMD EPYC).", "r²SCAN search for lower electronic states in our DFT code, 2 runs (64 atoms): 587 to 673 s each on 16 vCPUs (Intel Xeon 6975P-C).", "RPBE stresses of the perfect crystal, for its volume, in our DFT code (8 atoms): 37 s on 8 vCPUs (AMD EPYC).", "RPBE search for lower electronic states in our DFT code, 2 runs (64 atoms): 141 to 163 s each on 16 vCPUs (AMD EPYC, AMD EPYC 9R45).", "PBEsol relaxation in our DFT code, 2 runs (192 atoms): 414 to 523 s each on 16 vCPUs (AMD EPYC).", "PBEsol residual resistivity in our DFT code, 6 runs (64 to 192 atoms): 73 to 903 s each on 16 vCPUs (AMD EPYC, AMD EPYC 9755, AMD EPYC 9R45, Intel Xeon, Intel Xeon 6975P-C, Intel Xeon Platinum 8488C).", "r²SCAN residual resistivity in our DFT code, 2 runs (192 atoms): 628 to 762 s each on 16 vCPUs (Intel Xeon, Intel Xeon 6975P-C).", "RPBE residual resistivity in our DFT code, 2 runs (192 atoms): 831 to 1,278 s each on 16 vCPUs (AMD EPYC 9755, Intel Xeon).", "LAK stresses of the perfect crystal, for its volume, in our DFT code (8 atoms): 73 s on 8 vCPUs (Intel Xeon).", "LAK residual resistivity in our DFT code, 2 runs (192 atoms): 804 to 939 s each on 16 vCPUs (AMD EPYC 9755, Intel Xeon 6975P-C).", "PBEsol+SOC residual resistivity in our DFT code, 2 runs (64 atoms): 756 to 1,570 s each on 16 vCPUs (Intel Xeon).", "PBEsol single point on the perfect supercell in our DFT code, 2 runs (64 to 192 atoms): 10 to 32 s each on 16 vCPUs (AMD EPYC).", "r²SCAN single point on the perfect supercell in our DFT code (192 atoms): 41 s on 16 vCPUs (AMD EPYC).", "RPBE single point on the perfect supercell in our DFT code (192 atoms): 35 s on 16 vCPUs (AMD EPYC).", "PBEsol stresses of the perfect crystal, for its volume, in our DFT code (8 atoms): 42 s on 8 vCPUs (AMD EPYC)."]}